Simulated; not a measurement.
{"formula": "MoSn2", "space_group": "I4/mcm", "property": "relaxed structure and formation energy", "method": {"name": "r²SCAN", "program": "dft", "known_error": "On alloys and other crystals with few anions or none in our tests, it missed measured formation enthalpies by 0.05 eV per atom and volumes by 1.5% on average. Its competing phases and elements may have used any of our builds. Put on one zero, their energies agreed within 0.13 meV per atom in nine of ten, but about one magnetic run in fifty ended in another state."}, "notes": ["A learned potential took the relaxation's first steps, and DFT finished it. No distortion of lower symmetry was looked for, except any that an order of spins or orbitals brings, so the crystal may be unstable against one.", "The values with spin–orbit coupling rest on a further run, with no atom moved. All the others leave it out.", "The hull is built from a list of measured and predicted phases of these elements, in the same method. Most of those were relaxed by a learned potential and then loosely by DFT, which in a few left the potential's cell as it was.", "In our tests the cohesive energies of 22 transition metals missed by 0.4 eV per atom on average, and a compound carries its elements' errors in proportion.", "The states at the Fermi level are averaged over about 0.1 eV.", "The formation energy is relative to bcc Mo and grey Sn.", "r²SCAN puts grey tin, the reference for Sn, about 0.1 eV per atom too far below white tin, the metal (against the real difference in Mehl et al., arXiv:2010.07168). So a metal's formation energy can be about 0.1 eV too high for each Sn atom, as our fit to measured intermetallics also finds, with a wide scatter. That changes its energy above the hull only where elemental Sn is a competing phase."], "structure": {"cell": {"a": 6.786, "c": 5.414}, "sites": [["Mo", "4a", 0, 0, 0.25], ["Sn", "8h", 0.1545, 0.6545, 0]], "relaxed_in": "r²SCAN", "before_relaxation": {"source": "a calculated one from the Alexandria database", "space_group": "I4/mcm", "cell": {"a": 6.817, "c": 5.442}, "sites": [["Mo", "4a", 0, 0, 0.25], ["Sn", "8h", 0.1542, 0.6542, 0]]}}, "values": {"formation_energy_eV_per_atom": 0.068, "energy_above_hull_meV_per_atom": 68, "cohesive_energy_eV_per_atom": 3.98, "band_gap_eV": 0.0, "states_at_fermi_level_per_eV_per_atom": 0.4, "unenhanced_sommerfeld_coefficient_mJ_per_K2_per_mol_of_atoms": 0.95, "density_g_per_cm3": 8.88, "volume_Å3_per_atom": 20.77, "magnetic_order": "none", "formation_energy_with_spin_orbit_eV_per_atom": 0.07, "band_gap_with_spin_orbit_eV": 0.0, "states_at_fermi_level_with_spin_orbit_per_eV_per_atom": 0.4, "dimensions_of_bonding": 3, "is_polar": false, "nearest_neighbours_Å": {"Mo–Mo": 2.71, "Mo–Sn": 2.9}, "neighbours": {"Mo": "2 Mo at 2.71 Å and 8 Sn at 2.90 Å", "Sn": "4 Mo at 2.90 Å and 7 Sn (1 at 2.97, 2 at 3.27 and 4 at 3.42 Å)"}, "lowest_mixture_of_other_formulas": [{"formula": "Sn", "share_of_atoms": 0.667}, {"formula": "Mo", "share_of_atoms": 0.333}], "energy_above_that_mixture_meV_per_atom": 68}, "notes_on_the_results": {"notes": ["Another structure of this formula, one from the Materials Project in space group P6_222, lies 6 meV per atom below the crystal. That structure has a formation energy of 0.061 eV per atom and 20.8 Å³ per atom, and is listed with 18 atoms in its primitive cell. On its own mesh of k-points, that structure's gap is zero in r²SCAN. The Materials Project or the COD lists a sample in that space group.", "No lower state came from starting with parallel or opposed spins."]}, "run_times": {"relaxation_and_ground_state": ["The learned potential PET-MAD, first guess at the structure, which DFT may not use (6 atoms): 13 s on 4 vCPUs (Intel Xeon).", "r²SCAN single point, 10 runs: from 4 s (6 atoms, 256 k-points, light settings) to 25 s (12 atoms, 128 k-points, spin-polarised, light settings) on 4 vCPUs (Intel Xeon), summing to 2.2 min.", "r²SCAN single point (12 atoms, 128 k-points, spin-polarised, light settings): 6 s on 16 vCPUs (AMD EPYC).", "r²SCAN relaxation (6 atoms, 7×7×7 k-mesh, 5 steps): 8 s on 4 vCPUs (Intel Xeon).", "r²SCAN single point with band energies (6 atoms, 320 k-points, bands at 163 k-points): 12 s on 4 vCPUs (Intel Xeon).", "r²SCAN single point with density of states (6 atoms, 6×6×6 k-mesh, 12×12×12 k-mesh for the density of states): 18 s on 4 vCPUs (Intel Xeon).", "r²SCAN+SOC single point with density of states (6 atoms, 6×6×6 k-mesh, 12×12×12 k-mesh for the density of states): 13 s on 16 vCPUs (Intel Xeon).", "Together these used 17 vCPU-minutes."]}}